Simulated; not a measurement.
{"film": "amorphous SiOCN with 11% H", "guest": "Rb", "charge": "+1", "method": "Plane-wave PAW DFT in our DFT code, at Γ, in fixed periodic cells with one added atom of the guest. Many starts were proposed by a learned potential, and r²SCAN found every structure here, with a cutoff of 330 eV, coarse grids and a held total spin. Energies are single points at those structures, with a free spin and the program's search for lower electronic states, in r²SCAN, r²SCAN+rVV10 and PBEsol at 570 eV, and in HSE06 and DD-PBE0 at 510 eV. (The cutoffs are smooth, and the program's warnings quote their upper ends, 10% higher.) Another method may prefer another site, spin or path than r²SCAN's. DD-PBE0 is PBE0 with 1/ε∞ of exact exchange, here 0.36. A full shell with a wide gap was tested for a magnetic state only in r²SCAN. There is no spin–orbit coupling, and no thermal or zero-point term. A cell's highest filled and lowest empty Kohn–Sham levels are given where they lie at the guest, shifted for its images, which can put them outside the gap.", "cells": "The film is modelled by 5 periodic cells, with no surface, which were chosen from 12 for a low energy and a wide gap. Each was built from chosen groups, with no dangling bond, by Wooten, Winer and Weaire's bond switching on our own rough springs, at a chosen 2.25 g/cm³, so its chemistry is assumed, and a deposited film has more defects. The learned potential PET-MAD-S 1.6 then relaxed each, with or without a brief anneal, and kept whichever of 40 or more local disturbances lowered it, and r²SCAN+rVV10 relaxed it to zero stress. This record uses 3 of them.", "check_against_measurements": "This film and charge haven't been checked. In the method's main check, which it missed, singly charged ions' barriers in SiO₂ and As₂Se₃ were about a quarter too low. Six looser comparisons were from 56% too low to 31% too high, and four disputed or doubtful measurements were missed by factors of 2 to 9.", "known_errors": "Cells' barriers scatter by a median 21% of their mean. A missed chain leaves a barrier too high, and a missed site too low. Searched twice as hard from another seed, 11 barriers under 2.8 eV moved by a mean of 7% (37% at worst). Higher ones are usually too high: 11 moved by a mean of 12% (39% at worst), mostly downwards. The RPA, at r²SCAN's structures, differed from 113 full shells' barriers by a mean of 4%, and VASP's r²SCAN from 14 barriers by 1%. In cells four times as large, 9 barriers at charge +1 moved by a mean of 1.4%, and 3 other saddles weren't found again. Real films have rarer and deeper traps, and other defects, than a few small cells do.", "film_alone": {"atoms_in_a_cell": {"Si": 40, "O": 40, "N": 18, "C": 10, "H": 14}, "density_g_per_cm3": 2.35, "r²SCAN_permittivity_at_Γ_as_a_median_of_three_cells": {"static": 4.79, "optical": 2.75}, "gap_at_Γ_eV": {"r²SCAN": 4.75, "r²SCAN+rVV10": 4.66, "PBEsol": 4.15, "HSE06": 5.63, "DD-PBE0": 7.36}}, "definitions": "A cell's barrier is the highest top on the lowest chain of hops found that takes the guest from its lowest site to a site at least 10 Å away, and counts from the lowest site. The search, in r²SCAN, pulled the guest from the low sites in many directions, ran elastic bands between some of them, converged the saddles that mattered, and relaxed to both sides of each. The other methods were run only at the first site and r²SCAN's one or two highest tops, so they can miss their own highest. It's that atom's own barrier, with no field and no other defect. The charge is the whole cell's, and the barrier has no correction for its images. The film's strain energy is that of its atoms as they stand, with the guest taken away, over the untouched film. Its lasting change compares the last site with the first, each emptied and relaxed. Two of the film's atoms count as bonded up to 0.33 Å over their covalent radii's sum, unless both are Si, Ge, B or P and they share two or more N, O or C neighbours. A bond is listed as broken or made only if their distance also changes by over 0.5 Å, and a metal's contacts with metals, Si or Ge aren't listed.", "this_charge's_mean_energy_over_the_stablest_at_mid-gap_eV": {"r²SCAN": 0.0, "HSE06": 0.0}, "mean_barrier_eV": {"r²SCAN": 1.45, "r²SCAN+rVV10": 1.43, "PBEsol": 1.29, "HSE06": 1.46, "DD-PBE0": 1.4}, "methods_spread_percent_of_r²SCAN's": 12, "methods_agree_on_the_cells'_order": true, "rates": {"about": "log₁₀ of the rate a second of such a move, from each method's mean barrier, with an assumed prefactor of 10¹³ a second, no field, and the film and the charge unchanged. An error of 0.2 eV is 1.5 powers of ten at 400 °C.", "100 °C": {"r²SCAN": -6.6, "r²SCAN+rVV10": -6.3, "PBEsol": -4.4, "HSE06": -6.7, "DD-PBE0": -5.9, "r²SCAN's_slowest_and_fastest_cells": [-16.0, 1.7]}, "400 °C": {"r²SCAN": 2.1, "r²SCAN+rVV10": 2.3, "PBEsol": 3.3, "HSE06": 2.1, "DD-PBE0": 2.5, "r²SCAN's_slowest_and_fastest_cells": [-3.1, 6.7]}}, "by_cell": {"cell 1": {"search": "209 pulls and 2 bands met 14 sites and 3 converged saddles, in 4,004 force calls, of which the last 3,659 gained little or nothing.", "barrier_eV": {"r²SCAN": 0.84, "r²SCAN+rVV10": 0.85, "PBEsol": 0.74, "HSE06": 0.81, "DD-PBE0": 0.76}, "r²SCAN": {"lowest_site": {"film's_bonds_changed": "none", "neighbours_Å": "O 3.03, O 3.07, O 3.09, O 3.13, O 3.14, O 3.22, O 3.31", "guest's_Bader_charge_e": 0.92, "cell's_moment_μB": 0, "film's_strain_energy_eV": 0.2, "atoms_within_3.6_Å_of_the_guest_xyz": "O 2.90 0.86 0.10; O -2.02 -2.19 -0.74; O 1.30 2.69 -0.79; O -0.33 -1.07 -2.92; O -1.12 -2.47 1.59; O 2.59 -1.76 0.73; O -2.58 -0.16 -2.07; H -3.11 1.22 -0.30"}, "highest_top": {"distance_from_the_lowest_site_Å": 7.1, "film's_bonds_changed_since_then": "none", "neighbours_Å": "H 2.45, O 2.62, O 2.84, O 2.86, N 3.01, O 3.05", "guest's_Bader_charge_e": 0.89, "cell's_moment_μB": 0, "film's_strain_energy_eV": 0.38, "atoms_within_3.6_Å_of_the_guest_xyz": "H -1.54 -1.02 -1.60; O 1.00 -1.17 2.12; O -0.99 2.47 -1.01; O 1.52 1.93 -1.46; H -0.17 -2.01 -2.14; N 1.00 2.68 0.96; C -1.23 -2.03 -1.87; O -0.32 -2.93 0.79; Si 0.54 3.00 -0.68; Si -1.51 -3.10 -0.33; H 0.37 3.10 1.63; Si 0.33 -2.69 2.28"}, "hops": [{"top_eV": 0.5, "neighbours_at_the_top_Å": "H 2.59, O 2.72, O 2.91, N 3.15, O 3.28", "next_site_eV": 0.26, "neighbours_there_Å": "O 2.95, H 2.96, O 2.99, O 3.07", "guest_moves_Å": 4.8, "film's_largest_move_Å": 0.2}, {"top_eV": 0.84, "neighbours_at_the_top_Å": "H 2.45, O 2.62, O 2.84, O 2.86, N 3.01, O 3.05", "next_site_eV": 0.06, "neighbours_there_Å": "H 2.77, O 2.93, O 2.94, O 2.94, O 2.95, O 3.00", "guest_moves_Å": 6.5, "film's_largest_move_Å": 0.2, "lesser_sites_passed": 1}], "film's_bonds_changed_at_the_end": "none", "lasting_change_in_the_film_eV": 0.0}}, "cell 2": {"search": "188 pulls and 1 bands met 10 sites and 6 converged saddles, in 4,459 force calls, of which the last 3,656 gained little or nothing.", "barrier_eV": {"r²SCAN": 1.36, "r²SCAN+rVV10": 1.34, "PBEsol": 1.24, "HSE06": 1.41, "DD-PBE0": 1.4}, "r²SCAN": {"lowest_site": {"film's_bonds_changed": "none", "neighbours_Å": "O 2.83, O 2.95, O 3.02, O 3.06, N 3.08", "guest's_Bader_charge_e": 0.91, "cell's_moment_μB": 0, "film's_strain_energy_eV": 0.19, "atoms_within_3.6_Å_of_the_guest_xyz": "O 2.74 -0.68 -0.27; O 0.45 2.79 -0.85; O -2.90 0.36 0.79; O -1.98 2.15 -0.87; N -0.75 -2.44 -1.72; O -1.74 1.67 2.54; O -0.68 -0.29 -3.44; H -1.77 -2.74 1.38; H -3.05 -1.77 0.60; Si 0.91 -3.00 -1.74; Si -0.92 2.97 -1.79"}, "highest_top": {"distance_from_the_lowest_site_Å": 11.0, "film's_bonds_changed_since_then": "none", "neighbours_Å": "H 2.46, H 2.48, O 2.79, O 2.92, N 2.93, O 3.36", "guest's_Bader_charge_e": 0.89, "cell's_moment_μB": 0, "film's_strain_energy_eV": 1.03, "atoms_within_3.6_Å_of_the_guest_xyz": "H -0.82 1.20 -1.99; H -0.39 -2.41 0.44; O 1.10 -0.53 2.51; O 1.05 -1.84 -2.02; C 0.02 1.83 -2.28; N -0.45 1.57 2.44; H -0.44 2.44 1.94; C 0.40 -2.99 0.90; O -1.26 -0.92 -2.77; O 2.57 0.72 -2.04; Si 1.00 0.98 3.13; O 0.43 3.40 0.40; Si 1.12 -2.18 2.47; Si 0.24 3.34 -1.23"}, "hops": [{"top_eV": 0.59, "neighbours_at_the_top_Å": "H 2.77, H 2.87, O 3.19, O 3.19", "next_site_eV": 0.11, "neighbours_there_Å": "O 2.75, O 2.95, O 2.96, O 3.06, H 3.07, O 3.09", "guest_moves_Å": 7.6, "film's_largest_move_Å": 0.5, "lesser_sites_passed": 2}, {"top_eV": 1.36, "neighbours_at_the_top_Å": "H 2.46, H 2.48, O 2.79, O 2.92, N 2.93, O 3.36", "next_site_eV": 0.65, "neighbours_there_Å": "H 2.59, H 2.68, H 2.72, H 2.84, O 2.86, O 2.87, O 3.04, N 3.07", "guest_moves_Å": 5.7, "film's_largest_move_Å": 0.5}], "film's_bonds_changed_at_the_end": "none", "lasting_change_in_the_film_eV": 0.0}}, "cell 3": {"search": "180 pulls and 5 bands met 20 sites and 7 converged saddles, in 6,525 force calls, of which the last 3,695 gained little or nothing.", "barrier_eV": {"r²SCAN": 2.15, "r²SCAN+rVV10": 2.1, "PBEsol": 1.88, "HSE06": 2.14, "DD-PBE0": 2.04}, "r²SCAN": {"lowest_site": {"film's_bonds_changed": "none", "neighbours_Å": "O 2.95, O 2.99, O 3.17, O 3.30", "guest's_Bader_charge_e": 0.94, "cell's_moment_μB": 0, "film's_strain_energy_eV": 0.18, "atoms_within_3.6_Å_of_the_guest_xyz": "O -0.52 0.20 -2.89; O 2.50 -1.50 -0.65; O 3.03 0.60 0.70; O 1.46 -2.57 1.46; O -0.38 2.78 -2.10"}, "highest_top": {"distance_from_the_lowest_site_Å": 7.6, "film's_bonds_changed_since_then": "none", "neighbours_Å": "H 2.43, N 2.70, H 2.72, O 2.77, H 2.89, O 2.93, N 2.98, Si 3.04, O 3.33", "guest's_Bader_charge_e": 0.86, "cell's_moment_μB": 0, "film's_strain_energy_eV": 0.93, "atoms_within_3.6_Å_of_the_guest_xyz": "H 0.69 -0.85 -2.17; N -2.66 -0.22 0.35; H 0.37 0.84 -2.56; O -0.95 1.33 2.24; C 1.13 0.06 -2.56; H 0.42 -0.63 2.79; O 2.13 -1.95 0.48; N 2.92 0.59 0.18; Si -2.31 0.54 1.82; Si 2.61 -0.64 1.41; H -3.07 0.41 -0.33; Si 2.58 0.72 -1.61; C 1.46 -0.33 2.97; O -2.14 -2.22 -1.24; O 2.08 2.28 -1.69"}, "hops": [{"top_eV": 0.24, "top_is": "the highest point of a pull or a band, as no saddle converged", "neighbours_at_the_top_Å": "O 2.84, H 2.89, O 2.99, O 3.12, O 3.31, O 3.32, O 3.42", "next_site_eV": 0.09, "neighbours_there_Å": "O 2.87, O 3.16, O 3.18, O 3.21", "guest_moves_Å": 1.1, "film's_largest_move_Å": 1.0}, {"top_eV": 2.15, "neighbours_at_the_top_Å": "H 2.43, N 2.70, H 2.72, O 2.77, H 2.89, O 2.93, N 2.98, Si 3.04, O 3.33", "next_site_eV": 0.0, "neighbours_there_Å": "O 2.95, O 2.99, O 3.17, O 3.30", "guest_moves_Å": 10.7, "film's_largest_move_Å": 1.0, "lesser_sites_passed": 2}], "film's_bonds_changed_at_the_end": "none", "lasting_change_in_the_film_eV": 0.0}}}, "run_times": ["further relaxations at one charge, in r²SCAN at the searches' cutoff, in our DFT code, 3 runs (123 atoms): 48 to 60 s each on one H100.", "a stretch of the search for hops, in r²SCAN at the searches' cutoff, in our DFT code, 3 runs (123 atoms): 507 to 678 s each on one H100.", "single points in r²SCAN, with the search for lower states, in our DFT code, 7 runs (122 to 123 atoms): 79 to 293 s each on 8 vCPUs (AMD EPYC 9755).", "single points in r²SCAN, then r²SCAN+rVV10, then PBEsol, with the search for lower states, in our DFT code, 6 runs (123 atoms): 90 to 149 s each on 8 vCPUs (AMD EPYC 9755).", "single points in HSE06, then DD-PBE0, with the search for lower states, in our DFT code, 6 runs (123 atoms): 15 to 22 s each on one H100.", "relaxations of the film with the guest taken out, in r²SCAN at the searches' cutoff, in our DFT code, 3 runs (122 atoms): 123 to 139 s each on 4 vCPUs (AMD EPYC 9755)."]}